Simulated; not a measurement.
{"series": "A molecule breaks one of a surface atom's bonds (the proton's relay: none; the surface: Si(111), with one H on each top Si atom; the site: 1; the bond: to *Si (a back bond); the atom's end groups: (NH₂); the atom's bonds to the solid: 3)", "what_changes": "the etchant", "about": "These values are gathered from the members' own records, and the series may have further members that aren't given here. A pair of members is compared in the methods that have both. The methods disagree on it if two put it in opposite orders, each by more than any stated margin, and it's otherwise too close to tell if one is within that margin. Signs are counted likewise. A percentage is null where the mean size is within the margin. Agreement between methods doesn't show that they're right.", "quantities": [{"quantity": "the barrier from the lowest earlier minimum on the surface to the saddle, in eV", "methods_and_checks": ["Plane-wave PAW DFT on slabs in VASP 6.6.1, with no zero-point terms. A learned potential proposed the structures, r²SCAN+rVV10 converged them, and any other method is a single point on those. Where 17 saddles from the same search were set against experiments, mostly for small molecules on silicon and metals, r²SCAN+rVV10's energy from the gas was off by 0.38 eV on average (70% of their mean size), and too low in 16. Against seven measured activation energies of eliminations from silanes, halodisilanes and germanes in the gas, r²SCAN+rVV10 with zero-point terms was off by 0.18 eV on average (8%), and missed our mark on the changes between like reactions (0.28 eV off, or about 100% of their mean size). On those molecules ωB97M-V (7%) and CCSD(T) (5%) met our marks. The highest step of one atom's removal didn't predict the measured activation energies of eight whole etches of Si and SiO₂, and missed our mark. Three of those, all by halogens or their atoms, had a stage for which no path to a stable product was found, and the other five were off by 0.8 eV on average (about 80%). These checks, and any counts of repeated searches, are from calculations in our DFT code, another code. The quickest 26 of 28 steps that were searched afresh in both codes had the same sort of outcome, though in one a search found only a part of the path. Their r²SCAN+rVV10 barriers and other energies differed by a mean 0.018 eV (under 2%), and by at most 0.05 eV but for two reaction energies (0.13 and 0.28 eV), whose searches probably found different products. The other 2 weren't compared. RPBE has no dispersion term, so can put a state that dispersion binds, as it does a large adsorbed molecule, far too high. The methods' agreement is therefore also counted without it. A value “on a cluster” is a hybrid's on the slab, corrected to the named method on a cluster that is cut from it, and so isn't independent of that hybrid's."], "members": [{"member": "HCl", "note": "Its own record lists a doubt.", "r²SCAN+rVV10": 1.65, "CCSD(T) on a cluster": 1.84, "HSE06-D3(BJ)": 1.78, "rev-vdW-DF2": 1.55, "RPBE": 1.92, "ωB97M-V on a cluster": 1.78}, {"member": "HF", "r²SCAN+rVV10": 1.94, "CCSD(T) on a cluster": 2.28, "HSE06-D3(BJ)": 2.18, "rev-vdW-DF2": 1.89, "RPBE": 2.13, "ωB97M-V on a cluster": 2.14}, {"member": "H₂O", "r²SCAN+rVV10": 1.91, "CCSD(T) on a cluster": 2.16, "HSE06-D3(BJ)": 2.04, "rev-vdW-DF2": 1.9, "RPBE": 2.24, "ωB97M-V on a cluster": 2.02}], "agreement": {"margin": 0.03, "all methods but CCSD(T) on a cluster and RPBE and ωB97M-V on a cluster": {"on_each_member's_sign": {"agree": 3, "disagree": 0}, "on_each_pair's_order": {"agree": 2, "disagree": 0, "too_close_to_tell": 1}}, "all methods": {"on_each_member's_sign": {"agree": 3, "disagree": 0}, "on_each_pair's_order": {"agree": 2, "disagree": 1}}, "HSE06-D3(BJ) against r²SCAN+rVV10": {"on_each_member's_sign": {"agree": 3, "disagree": 0}, "on_each_pair's_order": {"agree": 2, "disagree": 0, "too_close_to_tell": 1}, "mean_difference": 0.167, "mean_absolute_difference_as_percent_of_the_mean_size": 9.1, "mean_absolute_difference_in_changes_between_members_as_percent_of_their_mean_size": 37.9}, "rev-vdW-DF2 against r²SCAN+rVV10": {"on_each_member's_sign": {"agree": 3, "disagree": 0}, "on_each_pair's_order": {"agree": 2, "disagree": 0, "too_close_to_tell": 1}, "mean_difference": -0.0533, "mean_absolute_difference_as_percent_of_the_mean_size": 2.9, "mean_absolute_difference_in_changes_between_members_as_percent_of_their_mean_size": 31.0}, "CCSD(T) on a cluster against r²SCAN+rVV10": {"on_each_member's_sign": {"agree": 3, "disagree": 0}, "on_each_pair's_order": {"agree": 2, "disagree": 0, "too_close_to_tell": 1}, "mean_difference": 0.26, "mean_absolute_difference_as_percent_of_the_mean_size": 14.2, "mean_absolute_difference_in_changes_between_members_as_percent_of_their_mean_size": 51.7}, "RPBE against r²SCAN+rVV10": {"on_each_member's_sign": {"agree": 3, "disagree": 0}, "on_each_pair's_order": {"agree": 2, "disagree": 0, "too_close_to_tell": 1}, "mean_difference": 0.263, "mean_absolute_difference_as_percent_of_the_mean_size": 14.4, "mean_absolute_difference_in_changes_between_members_as_percent_of_their_mean_size": 48.3}, "ωB97M-V on a cluster against r²SCAN+rVV10": {"on_each_member's_sign": {"agree": 3, "disagree": 0}, "on_each_pair's_order": {"agree": 2, "disagree": 0, "too_close_to_tell": 1}, "mean_difference": 0.147, "mean_absolute_difference_as_percent_of_the_mean_size": 8.0, "mean_absolute_difference_in_changes_between_members_as_percent_of_their_mean_size": 31.0}}}, {"quantity": "the largest rise on the whole way from the reactants to the products, any desorption included, in eV", "methods_and_checks": ["Plane-wave PAW DFT on slabs in VASP 6.6.1, with no zero-point terms. A learned potential proposed the structures, r²SCAN+rVV10 converged them, and any other method is a single point on those. Where 17 saddles from the same search were set against experiments, mostly for small molecules on silicon and metals, r²SCAN+rVV10's energy from the gas was off by 0.38 eV on average (70% of their mean size), and too low in 16. Against seven measured activation energies of eliminations from silanes, halodisilanes and germanes in the gas, r²SCAN+rVV10 with zero-point terms was off by 0.18 eV on average (8%), and missed our mark on the changes between like reactions (0.28 eV off, or about 100% of their mean size). On those molecules ωB97M-V (7%) and CCSD(T) (5%) met our marks. The highest step of one atom's removal didn't predict the measured activation energies of eight whole etches of Si and SiO₂, and missed our mark. Three of those, all by halogens or their atoms, had a stage for which no path to a stable product was found, and the other five were off by 0.8 eV on average (about 80%). These checks, and any counts of repeated searches, are from calculations in our DFT code, another code. The quickest 26 of 28 steps that were searched afresh in both codes had the same sort of outcome, though in one a search found only a part of the path. Their r²SCAN+rVV10 barriers and other energies differed by a mean 0.018 eV (under 2%), and by at most 0.05 eV but for two reaction energies (0.13 and 0.28 eV), whose searches probably found different products. The other 2 weren't compared. RPBE has no dispersion term, so can put a state that dispersion binds, as it does a large adsorbed molecule, far too high. The methods' agreement is therefore also counted without it. A value “on a cluster” is a hybrid's on the slab, corrected to the named method on a cluster that is cut from it, and so isn't independent of that hybrid's."], "members": [{"member": "HCl", "note": "Its own record lists a doubt.", "r²SCAN+rVV10": 1.65, "CCSD(T) on a cluster": 1.84, "HSE06-D3(BJ)": 1.78, "rev-vdW-DF2": 1.55, "RPBE": 1.92, "ωB97M-V on a cluster": 1.78}, {"member": "HF", "r²SCAN+rVV10": 1.94, "CCSD(T) on a cluster": 2.28, "HSE06-D3(BJ)": 2.18, "rev-vdW-DF2": 1.89, "RPBE": 2.13, "ωB97M-V on a cluster": 2.14}, {"member": "H₂O", "r²SCAN+rVV10": 1.91, "CCSD(T) on a cluster": 2.16, "HSE06-D3(BJ)": 2.04, "rev-vdW-DF2": 1.9, "RPBE": 2.24, "ωB97M-V on a cluster": 2.02}], "agreement": {"margin": 0.03, "all methods but CCSD(T) on a cluster and RPBE and ωB97M-V on a cluster": {"on_each_member's_sign": {"agree": 3, "disagree": 0}, "on_each_pair's_order": {"agree": 2, "disagree": 0, "too_close_to_tell": 1}}, "all methods": {"on_each_member's_sign": {"agree": 3, "disagree": 0}, "on_each_pair's_order": {"agree": 2, "disagree": 1}}, "HSE06-D3(BJ) against r²SCAN+rVV10": {"on_each_member's_sign": {"agree": 3, "disagree": 0}, "on_each_pair's_order": {"agree": 2, "disagree": 0, "too_close_to_tell": 1}, "mean_difference": 0.167, "mean_absolute_difference_as_percent_of_the_mean_size": 9.1, "mean_absolute_difference_in_changes_between_members_as_percent_of_their_mean_size": 37.9}, "rev-vdW-DF2 against r²SCAN+rVV10": {"on_each_member's_sign": {"agree": 3, "disagree": 0}, "on_each_pair's_order": {"agree": 2, "disagree": 0, "too_close_to_tell": 1}, "mean_difference": -0.0533, "mean_absolute_difference_as_percent_of_the_mean_size": 2.9, "mean_absolute_difference_in_changes_between_members_as_percent_of_their_mean_size": 31.0}, "CCSD(T) on a cluster against r²SCAN+rVV10": {"on_each_member's_sign": {"agree": 3, "disagree": 0}, "on_each_pair's_order": {"agree": 2, "disagree": 0, "too_close_to_tell": 1}, "mean_difference": 0.26, "mean_absolute_difference_as_percent_of_the_mean_size": 14.2, "mean_absolute_difference_in_changes_between_members_as_percent_of_their_mean_size": 51.7}, "RPBE against r²SCAN+rVV10": {"on_each_member's_sign": {"agree": 3, "disagree": 0}, "on_each_pair's_order": {"agree": 2, "disagree": 0, "too_close_to_tell": 1}, "mean_difference": 0.263, "mean_absolute_difference_as_percent_of_the_mean_size": 14.4, "mean_absolute_difference_in_changes_between_members_as_percent_of_their_mean_size": 48.3}, "ωB97M-V on a cluster against r²SCAN+rVV10": {"on_each_member's_sign": {"agree": 3, "disagree": 0}, "on_each_pair's_order": {"agree": 2, "disagree": 0, "too_close_to_tell": 1}, "mean_difference": 0.147, "mean_absolute_difference_as_percent_of_the_mean_size": 8.0, "mean_absolute_difference_in_changes_between_members_as_percent_of_their_mean_size": 31.0}}}, {"quantity": "the saddle's energy from the gas, in eV", "methods_and_checks": ["Plane-wave PAW DFT on slabs in VASP 6.6.1, with no zero-point terms. A learned potential proposed the structures, r²SCAN+rVV10 converged them, and any other method is a single point on those. Where 17 saddles from the same search were set against experiments, mostly for small molecules on silicon and metals, r²SCAN+rVV10's energy from the gas was off by 0.38 eV on average (70% of their mean size), and too low in 16. Against seven measured activation energies of eliminations from silanes, halodisilanes and germanes in the gas, r²SCAN+rVV10 with zero-point terms was off by 0.18 eV on average (8%), and missed our mark on the changes between like reactions (0.28 eV off, or about 100% of their mean size). On those molecules ωB97M-V (7%) and CCSD(T) (5%) met our marks. The highest step of one atom's removal didn't predict the measured activation energies of eight whole etches of Si and SiO₂, and missed our mark. Three of those, all by halogens or their atoms, had a stage for which no path to a stable product was found, and the other five were off by 0.8 eV on average (about 80%). These checks, and any counts of repeated searches, are from calculations in our DFT code, another code. The quickest 26 of 28 steps that were searched afresh in both codes had the same sort of outcome, though in one a search found only a part of the path. Their r²SCAN+rVV10 barriers and other energies differed by a mean 0.018 eV (under 2%), and by at most 0.05 eV but for two reaction energies (0.13 and 0.28 eV), whose searches probably found different products. The other 2 weren't compared. RPBE has no dispersion term, so can put a state that dispersion binds, as it does a large adsorbed molecule, far too high. The methods' agreement is therefore also counted without it. A value “on a cluster” is a hybrid's on the slab, corrected to the named method on a cluster that is cut from it, and so isn't independent of that hybrid's."], "members": [{"member": "HCl", "note": "Its own record lists a doubt.", "r²SCAN+rVV10": 1.28, "CCSD(T) on a cluster": 1.6, "HSE06-D3(BJ)": 1.39, "rev-vdW-DF2": 1.18, "RPBE": 1.83, "ωB97M-V on a cluster": 1.52}, {"member": "HF", "r²SCAN+rVV10": 1.4, "CCSD(T) on a cluster": 1.84, "HSE06-D3(BJ)": 1.66, "rev-vdW-DF2": 1.37, "RPBE": 1.82, "ωB97M-V on a cluster": 1.68}, {"member": "H₂O", "r²SCAN+rVV10": 1.63, "CCSD(T) on a cluster": 1.91, "HSE06-D3(BJ)": 1.75, "rev-vdW-DF2": 1.62, "RPBE": 2.16, "ωB97M-V on a cluster": 1.77}], "agreement": {"margin": 0.03, "all methods but CCSD(T) on a cluster and RPBE and ωB97M-V on a cluster": {"on_each_member's_sign": {"agree": 3, "disagree": 0}, "on_each_pair's_order": {"agree": 3, "disagree": 0}}, "all methods": {"on_each_member's_sign": {"agree": 3, "disagree": 0}, "on_each_pair's_order": {"agree": 2, "disagree": 0, "too_close_to_tell": 1}}, "HSE06-D3(BJ) against r²SCAN+rVV10": {"on_each_member's_sign": {"agree": 3, "disagree": 0}, "on_each_pair's_order": {"agree": 3, "disagree": 0}, "mean_difference": 0.163, "mean_absolute_difference_as_percent_of_the_mean_size": 11.4, "mean_absolute_difference_in_changes_between_members_as_percent_of_their_mean_size": 42.9}, "rev-vdW-DF2 against r²SCAN+rVV10": {"on_each_member's_sign": {"agree": 3, "disagree": 0}, "on_each_pair's_order": {"agree": 3, "disagree": 0}, "mean_difference": -0.0467, "mean_absolute_difference_as_percent_of_the_mean_size": 3.2, "mean_absolute_difference_in_changes_between_members_as_percent_of_their_mean_size": 25.7}, "CCSD(T) on a cluster against r²SCAN+rVV10": {"on_each_member's_sign": {"agree": 3, "disagree": 0}, "on_each_pair's_order": {"agree": 3, "disagree": 0}, "mean_difference": 0.347, "mean_absolute_difference_as_percent_of_the_mean_size": 24.1, "mean_absolute_difference_in_changes_between_members_as_percent_of_their_mean_size": 45.7}, "RPBE against r²SCAN+rVV10": {"on_each_member's_sign": {"agree": 3, "disagree": 0}, "on_each_pair's_order": {"agree": 2, "disagree": 0, "too_close_to_tell": 1}, "mean_difference": 0.5, "mean_absolute_difference_as_percent_of_the_mean_size": 34.8, "mean_absolute_difference_in_changes_between_members_as_percent_of_their_mean_size": 37.1}, "ωB97M-V on a cluster against r²SCAN+rVV10": {"on_each_member's_sign": {"agree": 3, "disagree": 0}, "on_each_pair's_order": {"agree": 3, "disagree": 0}, "mean_difference": 0.22, "mean_absolute_difference_as_percent_of_the_mean_size": 15.3, "mean_absolute_difference_in_changes_between_members_as_percent_of_their_mean_size": 40.0}}}, {"quantity": "the adsorption energy, in eV", "methods_and_checks": ["Plane-wave PAW DFT on slabs in VASP 6.6.1, with no zero-point terms. A learned potential proposed the structures, r²SCAN+rVV10 converged them, and any other method is a single point on those. Where 17 saddles from the same search were set against experiments, mostly for small molecules on silicon and metals, r²SCAN+rVV10's energy from the gas was off by 0.38 eV on average (70% of their mean size), and too low in 16. Against seven measured activation energies of eliminations from silanes, halodisilanes and germanes in the gas, r²SCAN+rVV10 with zero-point terms was off by 0.18 eV on average (8%), and missed our mark on the changes between like reactions (0.28 eV off, or about 100% of their mean size). On those molecules ωB97M-V (7%) and CCSD(T) (5%) met our marks. The highest step of one atom's removal didn't predict the measured activation energies of eight whole etches of Si and SiO₂, and missed our mark. Three of those, all by halogens or their atoms, had a stage for which no path to a stable product was found, and the other five were off by 0.8 eV on average (about 80%). These checks, and any counts of repeated searches, are from calculations in our DFT code, another code. The quickest 26 of 28 steps that were searched afresh in both codes had the same sort of outcome, though in one a search found only a part of the path. Their r²SCAN+rVV10 barriers and other energies differed by a mean 0.018 eV (under 2%), and by at most 0.05 eV but for two reaction energies (0.13 and 0.28 eV), whose searches probably found different products. The other 2 weren't compared. RPBE has no dispersion term, so can put a state that dispersion binds, as it does a large adsorbed molecule, far too high. The methods' agreement is therefore also counted without it. A value “on a cluster” is a hybrid's on the slab, corrected to the named method on a cluster that is cut from it, and so isn't independent of that hybrid's."], "members": [{"member": "HCl", "note": "Its own record lists a doubt.", "r²SCAN+rVV10": -0.36, "CCSD(T) on a cluster": -0.24, "HSE06-D3(BJ)": -0.39, "rev-vdW-DF2": -0.36, "RPBE": -0.09, "ωB97M-V on a cluster": -0.26}, {"member": "HF", "r²SCAN+rVV10": -0.54, "CCSD(T) on a cluster": -0.44, "HSE06-D3(BJ)": -0.52, "rev-vdW-DF2": -0.52, "RPBE": -0.3, "ωB97M-V on a cluster": -0.47}, {"member": "H₂O", "r²SCAN+rVV10": -0.28, "CCSD(T) on a cluster": -0.25, "HSE06-D3(BJ)": -0.29, "rev-vdW-DF2": -0.27, "RPBE": -0.08, "ωB97M-V on a cluster": -0.25}], "agreement": {"margin": 0.03, "all methods but CCSD(T) on a cluster and RPBE and ωB97M-V on a cluster": {"on_each_member's_sign": {"agree": 3, "disagree": 0}, "on_each_pair's_order": {"agree": 3, "disagree": 0}}, "all methods": {"on_each_member's_sign": {"agree": 3, "disagree": 0}, "on_each_pair's_order": {"agree": 2, "disagree": 0, "too_close_to_tell": 1}}, "HSE06-D3(BJ) against r²SCAN+rVV10": {"on_each_member's_sign": {"agree": 3, "disagree": 0}, "on_each_pair's_order": {"agree": 3, "disagree": 0}, "mean_difference": -0.00667, "mean_absolute_difference_as_percent_of_the_mean_size": 5.1, "mean_absolute_difference_in_changes_between_members_as_percent_of_their_mean_size": 19.2}, "rev-vdW-DF2 against r²SCAN+rVV10": {"on_each_member's_sign": {"agree": 3, "disagree": 0}, "on_each_pair's_order": {"agree": 3, "disagree": 0}, "mean_difference": 0.01, "mean_absolute_difference_as_percent_of_the_mean_size": 2.5, "mean_absolute_difference_in_changes_between_members_as_percent_of_their_mean_size": 7.7}, "CCSD(T) on a cluster against r²SCAN+rVV10": {"on_each_member's_sign": {"agree": 3, "disagree": 0}, "on_each_pair's_order": {"agree": 2, "disagree": 0, "too_close_to_tell": 1}, "mean_difference": 0.0833, "mean_absolute_difference_as_percent_of_the_mean_size": 21.2, "mean_absolute_difference_in_changes_between_members_as_percent_of_their_mean_size": 34.6}, "RPBE against r²SCAN+rVV10": {"on_each_member's_sign": {"agree": 3, "disagree": 0}, "on_each_pair's_order": {"agree": 2, "disagree": 0, "too_close_to_tell": 1}, "mean_difference": 0.237, "mean_absolute_difference_as_percent_of_the_mean_size": 60.2, "mean_absolute_difference_in_changes_between_members_as_percent_of_their_mean_size": 26.9}, "ωB97M-V on a cluster against r²SCAN+rVV10": {"on_each_member's_sign": {"agree": 3, "disagree": 0}, "on_each_pair's_order": {"agree": 2, "disagree": 0, "too_close_to_tell": 1}, "mean_difference": 0.0667, "mean_absolute_difference_as_percent_of_the_mean_size": 16.9, "mean_absolute_difference_in_changes_between_members_as_percent_of_their_mean_size": 26.9}}}, {"quantity": "the reaction energy, in eV", "methods_and_checks": ["Plane-wave PAW DFT on slabs in VASP 6.6.1, with no zero-point terms. A learned potential proposed the structures, r²SCAN+rVV10 converged them, and any other method is a single point on those. Where 17 saddles from the same search were set against experiments, mostly for small molecules on silicon and metals, r²SCAN+rVV10's energy from the gas was off by 0.38 eV on average (70% of their mean size), and too low in 16. Against seven measured activation energies of eliminations from silanes, halodisilanes and germanes in the gas, r²SCAN+rVV10 with zero-point terms was off by 0.18 eV on average (8%), and missed our mark on the changes between like reactions (0.28 eV off, or about 100% of their mean size). On those molecules ωB97M-V (7%) and CCSD(T) (5%) met our marks. The highest step of one atom's removal didn't predict the measured activation energies of eight whole etches of Si and SiO₂, and missed our mark. Three of those, all by halogens or their atoms, had a stage for which no path to a stable product was found, and the other five were off by 0.8 eV on average (about 80%). These checks, and any counts of repeated searches, are from calculations in our DFT code, another code. The quickest 26 of 28 steps that were searched afresh in both codes had the same sort of outcome, though in one a search found only a part of the path. Their r²SCAN+rVV10 barriers and other energies differed by a mean 0.018 eV (under 2%), and by at most 0.05 eV but for two reaction energies (0.13 and 0.28 eV), whose searches probably found different products. The other 2 weren't compared. RPBE has no dispersion term, so can put a state that dispersion binds, as it does a large adsorbed molecule, far too high. The methods' agreement is therefore also counted without it. A value “on a cluster” is a hybrid's on the slab, corrected to the named method on a cluster that is cut from it, and so isn't independent of that hybrid's."], "members": [{"member": "HCl", "note": "Its own record lists a doubt. It's to the lowest product found. The path's own is +0.04 eV in r²SCAN+rVV10. ", "r²SCAN+rVV10": -0.03, "HSE06-D3(BJ)": 0.02, "rev-vdW-DF2": 0.0, "RPBE": 0.62}, {"member": "HF", "note": "It's to the lowest product found. The path's own is -0.42 eV in r²SCAN+rVV10. ", "r²SCAN+rVV10": -0.56, "HSE06-D3(BJ)": -0.34, "rev-vdW-DF2": -0.42, "RPBE": 0.05}, {"member": "H₂O", "r²SCAN+rVV10": -0.02, "CCSD(T) on a cluster": 0.04, "HSE06-D3(BJ)": 0.14, "rev-vdW-DF2": 0.06, "RPBE": 0.61, "ωB97M-V on a cluster": -0.07}], "agreement": {"margin": 0.03, "all methods but RPBE and CCSD(T) on a cluster and ωB97M-V on a cluster": {"on_each_member's_sign": {"agree": 1, "disagree": 0, "too_close_to_tell": 2}, "on_each_pair's_order": {"agree": 2, "disagree": 0, "too_close_to_tell": 1}}, "all methods": {"on_each_member's_sign": {"agree": 0, "disagree": 2, "too_close_to_tell": 1}, "on_each_pair's_order": {"agree": 2, "disagree": 0, "too_close_to_tell": 1}}, "HSE06-D3(BJ) against r²SCAN+rVV10": {"on_each_member's_sign": {"agree": 1, "disagree": 0, "too_close_to_tell": 2}, "on_each_pair's_order": {"agree": 2, "disagree": 0, "too_close_to_tell": 1}, "mean_difference": 0.143, "mean_absolute_difference_as_percent_of_the_mean_size": 70.5, "mean_absolute_difference_in_changes_between_members_as_percent_of_their_mean_size": 31.5}, "rev-vdW-DF2 against r²SCAN+rVV10": {"on_each_member's_sign": {"agree": 1, "disagree": 0, "too_close_to_tell": 2}, "on_each_pair's_order": {"agree": 2, "disagree": 0, "too_close_to_tell": 1}, "mean_difference": 0.0833, "mean_absolute_difference_as_percent_of_the_mean_size": 41.0, "mean_absolute_difference_in_changes_between_members_as_percent_of_their_mean_size": 20.4}, "RPBE against r²SCAN+rVV10": {"on_each_member's_sign": {"agree": 0, "disagree": 1, "too_close_to_tell": 2}, "on_each_pair's_order": {"agree": 2, "disagree": 0, "too_close_to_tell": 1}, "mean_difference": 0.63, "mean_absolute_difference_as_percent_of_the_mean_size": 309.8, "mean_absolute_difference_in_changes_between_members_as_percent_of_their_mean_size": 7.4}}}]}